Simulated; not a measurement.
{"formula": "Sr6RhCu", "space_group": "P-31c", "property": "orbital make-up of the electronic states", "method": {"name": "r²SCAN, with Löwdin's projections of the states", "program": "our DFT code", "known_error": "In our tests on 61 crystals, our DFT code and VASP agreed within 0.05 eV on a centre and 1 point on a share nine times in ten, but another choice of orbitals often changes a share by 10 to 60% of itself, and typically moves a centre by 0.1 eV, or by 0.3 for an early metal's d and 0.7 for a metal's p."}, "notes": ["Our DFT code projects the states on free atoms' orbitals, made orthogonal by Löwdin's method, and our own script averages over energy, so counts and shares are approximate.", "A shell's centre is the mean energy of the middle 80% of its filled states, over all its element's atoms, and its marks are the means around their 10% and 90% points. Its count includes its share of the bonds, so a formally empty shell has one too.", "Energies are from the Fermi level, and states are counted down to −12 eV. A shell may have gaps between its marks, so its centre is a mean and needn't be a level. Weight in a distant band can pull a mark far out, and the centre too.", "Densities of states are of both spins, and are converged to about 5%, except beside narrow peaks and in dips. Those at the Fermi level are averaged over about 0.1 eV, so beside a steep edge they take in its tail.", "The rest of the states lies in shells that aren't named, such as most elements' outer s, or in no orbital, as between the atoms. Most metals' empty p shells aren't projected on, so their neighbours' counts and shares take in part of that weight.", "The empty d shell of Sr is projected on for the shares, and not for the counts.", "The d shell of Sr is wide enough to take in part of the neighbours' states, so its weight at the Fermi level can be too high."], "values": {"filled_shells": {"Rh 4d": {"electrons_per_atom": 9.2, "centre_eV": -1.77, "lower_mark_eV": -1.9, "upper_mark_eV": -1.5}, "Cu 3d": {"electrons_per_atom": 9.9, "centre_eV": -2.95, "lower_mark_eV": -3.0, "upper_mark_eV": -2.9}}, "states_at_the_fermi_level_per_eV_per_atom": 0.7, "mean_states_per_eV_per_atom_in_ranges_from_the_fermi_level": {"−1.5 to 0 eV": 0.61, "−0.3 to 0 eV": 0.63, "0 to 0.3 eV": 0.7, "0 to 1.5 eV": 1.06}, "shares_at_the_fermi_level_percent": {"Sr 4d": 69, "Rh 4d": 2, "Cu 3d": 1, "the rest": 28}, "states_at_the_fermi_level_per_eV_per_atom_of_its_element": {"Sr 4d": 0.65, "Rh 4d": 0.12, "Cu 3d": 0.031}}, "structure": {"cell": {"a": 7.418, "c": 14.37}, "sites": [["Sr", "12i", 0.0046, 0.3246, 0.1208], ["Rh", "2b", 0, 0, 0], ["Cu", "2c", "1/3", "2/3", 0.25]], "relaxed_in": "r²SCAN", "starting_structure": "a calculated one from the Alexandria database"}, "ground_state": {"method": "r²SCAN", "program": "our DFT code", "energy_above_hull_meV_per_atom": 46, "magnetic_order": "none"}, "notes_on_the_results": {"notes": ["Within 1.5 eV of the Fermi level the density of states, per eV and atom and averaged over about 0.1 eV, is highest (1.33) at +1.30 eV. Within 1.5 eV of the Fermi level it is lowest (0.49) at −1.30 eV."]}, "run_times": {"this_property": ["Our DFT code, r²SCAN single point with density of states, 2 runs (16 atoms, 108 k-points, 500-point k-mesh for the density of states): 39 to 41 s each on 16 vCPUs (AMD EPYC).", "Of these, the runs added for the analysis of the shells (methods run: r²SCAN) used 10 vCPU-minutes.", "Of these, the runs added for the analysis of the Fermi level (methods run: r²SCAN) used 11 vCPU-minutes.", "A calculation may also rest on runs that weren't added for it."]}}